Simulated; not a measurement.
{"formula": "CoNiPd6", "space_group": "P4/mmm", "property": "plasma frequency and Fermi velocity", "method": {"name": "r²SCAN", "program": "The DFT code and BoltzTraP2 26.3.1", "known_error": "In our tests on 28 metals, its plasma frequencies missed the measured ones by 13% in the median and were mostly too high, most of all in the magnets Fe and FeSn, at 1.7 and 2.6 times the measured."}, "notes": ["BoltzTraP2 interpolated the bands from 15840 irreducible k-points. The sums over the Fermi surface are at 300 K, without spin–orbit coupling. The plasma frequency is Drude's, unscreened. All electrons are taken to have one mean free path λ, which isn't calculated. Correlations that make electrons heavier are left out.", "These are the figures of the magnetic order that is given, and can change much with that order.", "The remaining notes are on the crystal's structure and ground state.", "r²SCAN puts the magnetic metals Cr, Fe and Co too low in energy beside many of their compounds, so one that has been made can seem unstable, most of all where that element is among its competing phases.", "r²SCAN can give a metal moments that are too large, or that the real one lacks, and can choose the wrong order."], "values": {"plasma_frequency_eV": 5.89, "rms_fermi_velocity_1e5_m_per_s": 4.09, "resistivity_times_mean_free_path_1e-16_ohm_m2": 7.93, "lowest_plasma_frequency_eV": 5.84, "highest_plasma_frequency_eV": 5.92, "resistivity_times_mean_free_path_along_best_axis_1e-16_ohm_m2": 7.86, "resistivity_times_mean_free_path_along_worst_axis_1e-16_ohm_m2": 8.06, "spin_polarisation_of_current_percent": 36}, "structure": {"cell": {"a": 3.838, "c": 7.674}, "sites": [["Co", "1a", 0, 0, 0], ["Ni", "1b", 0, 0, 0.5], ["Pd", "1c", 0.5, 0.5, 0], ["Pd", "1d", 0.5, 0.5, 0.5], ["Pd", "4i", 0, 0.5, 0.2508]], "relaxed_in": "r²SCAN", "starting_structure": "a calculated one from the Alexandria database"}, "ground_state": {"method": "r²SCAN", "program": "dft", "energy_above_hull_meV_per_atom": 41, "magnetic_order": "ferromagnetic"}, "notes_on_the_results": {"notes": ["The plasma frequency is 5.92 eV in the ab plane and 5.84 along c, with a root mean square of 5.89.", "The resistivity times λ is 7.86 × 10⁻¹⁶ Ω m² in the ab plane and 8.06 along c, with a harmonic mean of 7.93.", "The mean plasma frequency is 4.86 eV for the majority spin and 3.34 eV for the minority spin, which add in squares. In these sums the two spins have 0.15 and 0.97 states per eV and atom, with root-mean-square velocities of 9.18 and 2.49 × 10⁵ m/s. With one relaxation time, the current's spin polarisation is 36%, in favour of the majority spin."]}, "run_times": {"this_property": ["r²SCAN single point with band energies, 70 runs (8 atoms, 800 k-points, spin-polarised): from 16 s (bands at 75 k-points) to 36 s (bands at 320 k-points) on 16 vCPUs (AMD EPYC), summing to 30 min.", "BoltzTraP2, band interpolation and Boltzmann transport, 5 runs (8 atoms): from 49 s (19 bands, 175 irreducible k-points) to 2.4 min (19 bands, 2,907 irreducible k-points) on 4 vCPUs (AMD EPYC), summing to 5.8 min.", "BoltzTraP2, band interpolation and Boltzmann transport, 2 runs (8 atoms, 19 bands): 8.0 min (7,800 irreducible k-points) and 24 min (15,840 irreducible k-points) on 32 vCPUs.", "Together these used 26 vCPU-hours."]}}